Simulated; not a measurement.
{"formula": "K3AsSe3", "space_group": "P2_13", "property": "effective masses", "method": {"name": "r²SCAN+rVV10 without spin–orbit coupling or phonons, as the bare bands' conductivity masses, averaged over each edge's carriers at 300 K", "program": "The DFT code and BoltzTraP2 26.3.1"}, "notes": ["The distance to the next band is the least at one k-point, among the states within 0.1 eV of the edge.", "Coordinates of k are in the reciprocal axes of the conventional cell.", "The remaining notes are on the crystal's structure and ground state.", "The gap in r²SCAN+rVV10 is typically 20 to 30% too narrow, by our tests."], "caution": "Some of these results are doubtful; see the notes after them.", "structure": {"cell": {"a": 9.635}, "sites": [["K", "4a", 0.0755, 0.0755, 0.0755], ["K", "4a", 0.3139, 0.3139, 0.3139], ["K", "4a", 0.8188, 0.8188, 0.8188], ["As", "4a", 0.5248, 0.5248, 0.5248], ["Se", "12b", 0.0045, 0.2123, 0.3977]], "relaxed_in": "r²SCAN+rVV10", "starting_structure": "a calculated one from the Materials Project"}, "values": {"electron_mass_mₑ": 8.5, "electron_density_of_states_mass_mₑ": 14, "effective_density_of_conduction_states_at_300_K_per_cm3": 1.3e+21, "conduction_bottom_at": "near k = (0.2, 0.2, 0.2)", "distance_to_the_next_conduction_band_eV": 0.0, "hole_mass_mₑ": 8.9, "hole_density_of_states_mass_mₑ": 12, "effective_density_of_valence_states_at_300_K_per_cm3": 1e+21, "valence_top_at": "near k = (0.32, 0, 0)", "distance_to_the_next_valence_band_eV": 0.0}, "ground_state": {"method": "r²SCAN+rVV10", "program": "dft", "energy_above_hull_meV_per_atom": 0, "magnetic_order": "none"}, "notes_on_the_results": {"notes": ["The conduction band comes within 0.02 eV of its bottom at a point near k = (0.32, 0, 0) too."], "on_the_method": {"known_error": "We have no test on bands as narrow as its electrons' and holes', whose masses depend strongly on the functional, and whose real carriers often hop as small polarons."}}, "run_times": {"this_property": ["r²SCAN+rVV10 single point with band energies, 7 runs (28 atoms, 3×3×3 k-mesh): from 11 s (bands at 4 k-points) to 3.8 min (bands at 320 k-points) on 16 vCPUs (AMD EPYC), summing to 10 min.", "BoltzTraP2, band interpolation and Boltzmann transport (28 atoms, 16 bands, 112 irreducible k-points): 4 s on 4 vCPUs (AMD EPYC).", "Together these used 2.8 vCPU-hours."]}}